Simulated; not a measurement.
{"formula": "SrMgAsI", "space_group": "R-3m", "property": "effective masses", "method": {"name": "r²SCAN+rVV10 without spin–orbit coupling or phonons, as the bare bands' conductivity masses, averaged over each edge's carriers at 300 K", "program": "The DFT code and BoltzTraP2 26.3.1", "known_error": "In our tests against HSE06 with spin–orbit coupling, r²SCAN's mean masses were 8% off for the electrons of 12 semiconductors and 13% off for the holes of nine, which were mostly too light."}, "notes": ["A carrier's mass is the harmonic mean over directions.", "The distance to the next band is the least at one k-point, among the states within 0.1 eV of the edge.", "Spin–orbit coupling on its heavy atoms can change the masses markedly.", "Spin–orbit coupling splits a degenerate valence top, and can make the holes' density-of-states mass lighter.", "Coordinates of k are in the reciprocal axes of the conventional cell.", "The remaining notes are on the crystal's structure and ground state.", "The gap in r²SCAN+rVV10 is typically 20 to 30% too narrow, by our tests.", "With spin–orbit coupling a gap in r²SCAN+rVV10 is usually too narrow, so it needn't be nearer the real one than the gap without."], "structure": {"cell": {"a": 4.468, "c": 44.023}, "sites": [["Sr", "6c", 0, 0, 0.0834], ["Mg", "6c", 0, 0, 0.3118], ["As", "6c", 0, 0, 0.3731], ["I", "6c", 0, 0, 0.2057]], "relaxed_in": "r²SCAN+rVV10", "starting_structure": "a calculated one from the Alexandria database"}, "values": {"electron_mass_mₑ": 0.44, "electron_masses_by_direction_mₑ": {"in the ab plane": 0.31, "along c": 2.9}, "electron_density_of_states_mass_mₑ": 1.4, "effective_density_of_conduction_states_at_300_K_per_cm3": 4.3e+19, "conduction_bottom_at": "zone-boundary point k = (0, 0.5, 1)", "distance_to_the_next_conduction_band_eV": 0.5, "hole_mass_mₑ": 1.4, "hole_masses_by_direction_mₑ": {"in the ab plane": 0.94, "along c": 38}, "hole_density_of_states_mass_mₑ": 2.6, "effective_density_of_valence_states_at_300_K_per_cm3": 1.1e+20, "valence_top_at": "Γ", "distance_to_the_next_valence_band_eV": 0.0}, "ground_state": {"method": "r²SCAN+rVV10", "program": "dft", "energy_above_hull_meV_per_atom": 21, "magnetic_order": "none"}, "notes_on_the_results": {"notes": ["Two bands meet at the valence top, to within 5 meV."]}, "run_times": {"this_property": ["r²SCAN+rVV10 single point with band energies (8 atoms, 49 k-points, bands at 30 k-points): 7 s on 4 vCPUs (AMD EPYC).", "r²SCAN+rVV10 single point with band energies, 5 runs (8 atoms, 49 k-points): from 6 s (bands at 251 k-points) to 18 s (bands at 320 k-points) on 16 vCPUs, summing to 62 s.", "BoltzTraP2, band interpolation and Boltzmann transport (8 atoms, 6 bands, 642 irreducible k-points): 17 s on 4 vCPUs (AMD EPYC).", "Together these used 18 vCPU-minutes."]}}